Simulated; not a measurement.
{"formula": "Ti4MnFe", "space_group": "P4/mmm", "property": "plasma frequency and Fermi velocity", "method": {"name": "r²SCAN", "program": "The DFT code and BoltzTraP2 26.3.1", "known_error": "In our tests on 28 metals, its plasma frequencies missed the measured ones by 13% in the median and were mostly too high, most of all in the magnets Fe and FeSn, at 1.7 and 2.6 times the measured."}, "notes": ["BoltzTraP2 interpolated the bands from 216 irreducible k-points. The sums over the Fermi surface are at 300 K, without spin–orbit coupling. The plasma frequency is Drude's, unscreened. All electrons are taken to have one mean free path λ, which isn't calculated. Correlations that make electrons heavier are left out.", "These are the figures of the magnetic order that is given, and can change much with that order.", "The remaining notes are on the crystal's structure and ground state.", "r²SCAN puts the magnetic metals Cr, Fe and Co too low in energy beside many of their compounds, so one that has been made can seem unstable, most of all where that element is among its competing phases.", "r²SCAN can give a metal moments that are too large, or that the real one lacks, and can choose the wrong order."], "structure": {"cell": {"a": 3.037, "c": 9.611}, "sites": [["Ti", "2g", 0, 0, 0.3519], ["Ti", "2h", 0.5, 0.5, 0.1454], ["Mn", "1a", 0, 0, 0], ["Fe", "1d", 0.5, 0.5, 0.5]], "relaxed_in": "r²SCAN", "starting_structure": "a calculated one from the Alexandria database"}, "values": {"plasma_frequency_eV": 3.2, "rms_fermi_velocity_1e5_m_per_s": 3.64, "resistivity_times_mean_free_path_1e-16_ohm_m2": 18.4, "lowest_plasma_frequency_eV": 2.34, "highest_plasma_frequency_eV": 3.55, "resistivity_times_mean_free_path_along_best_axis_1e-16_ohm_m2": 14.9, "resistivity_times_mean_free_path_along_worst_axis_1e-16_ohm_m2": 34.7, "spin_polarisation_of_current_percent": 32}, "ground_state": {"method": "r²SCAN", "program": "dft", "energy_above_hull_meV_per_atom": 40, "magnetic_order": "ferrimagnetic"}, "notes_on_the_results": {"notes": ["The plasma frequency is 3.55 eV in the ab plane and 2.34 along c, with a root mean square of 3.20.", "The resistivity times λ is 14.9 × 10⁻¹⁶ Ω m² in the ab plane and 34.7 along c, with a harmonic mean of 18.4.", "The mean plasma frequency is 2.60 eV for the majority spin and 1.86 eV for the minority spin, which add in squares. In these sums the two spins have 0.22 and 0.22 states per eV and atom, with root-mean-square velocities of 4.20 and 2.98 × 10⁵ m/s. With one relaxation time, the current's spin polarisation is 32%, in favour of the majority spin."]}, "run_times": {"this_property": ["r²SCAN single point with band energies (6 atoms, 972 k-points, bands at 98 k-points, spin-polarised): 21 s on 4 vCPUs (AMD EPYC).", "r²SCAN single point with band energies, 2 runs (6 atoms, 972 k-points, spin-polarised): 13 s (bands at 216 k-points) and 16 s (bands at 320 k-points) on 16 vCPUs (AMD EPYC).", "BoltzTraP2, band interpolation and Boltzmann transport, 2 runs (6 atoms, 15 bands): 5 s (98 irreducible k-points) and 5 s (216 irreducible k-points) on 4 vCPUs (AMD EPYC).", "Together these used 9.8 vCPU-minutes."]}}